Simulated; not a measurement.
{"material": "amorphous Ti₀.₆Al₀.₄O₁.₃₁N₀.₃₃ on monolayer MoS₂", "family": "amorphous insulators on monolayer channels", "design": {"channel": "MoS2", "host": "Ti", "guest": "Al", "share": 0.4, "nitrogen": 0.2}, "what": "one cell of amorphous Ti₀.₆Al₀.₄O₁.₃₁N₀.₃₃", "formula": "Al17Ti26N15O55", "method": "Quenched from the melt with the learned potential PET-MAD, which also gave the vibrations, and relaxed with its cell in r²SCAN (our DFT code). The gap with vibrations is from one snapshot, so its difference from the gap at rest is noisy. A gap is at Γ. It passes over one filled level for every 20 anions, and up to as many empty ones that are spread over fewer than ten atoms. The optical permittivity is from r²SCAN in VASP.", "check_against_measurements": {"summary": "This method failed its check, against 20 barriers for holes by photoemission on MoS₂ and WS₂ of one or more layers. A change of insulator was 1.31 eV off (root mean square), where 0.5 was allowed and predicting no change gives 1.28. The values were 1.0 eV off, and the worst, one each of TiO₂ and ZnO, 2.5 eV. Three changes of channel on silica were 0.95 eV off, against 0.57. Six conduction edges by internal photoemission were from 0.4 eV too low to 1.4 eV too high. These figures are from before hydrogen was tethered to the anions in the melt. The channel's gap, which the barrier for electrons subtracts, is unchecked, as are the density, the permittivity and the bonds.", "properties": {}}, "caveats": ["By our own rule, a cell is partly crystallised if its cations' strongest Bragg peak is over half a perfect crystal's. Glassy ones have 0.15 to 0.4 of it, and some lie between.", "The hybrid's gaps of these glasses can miss those of real films by about 2 eV either way. Silica's is 9.9 eV against a measured 8.9 (Afanas'ev and Stesmans, 2000)."], "quench_ps": 14.1, "partly_crystallised": false, "density_g_cm3": 3.554, "optical_permittivity_zz": 5.07, "gap_ev": {"r2scan": 2.716, "hse06": 3.69, "dielectric_dependent_pbe0": 4.006, "dielectric_dependent_pbe0_with_vibrations": 3.755}, "cations": {"Al": {"anions_around": 4.588, "median_bond_angstrom": 1.823}, "Ti": {"anions_around": 5.538, "median_bond_angstrom": 1.966}}, "largest_force_left_ev_angstrom": 0.039, "structure_from_learned_potential": {"lattice_angstrom": [[10.926, 0.0, 0.0], [0.0, 10.926, 0.0], [0.0, 0.0, 10.926]], "sites_fractional": [["Al", 0.5379, 0.2125, 0.2088], ["O", 0.4859, 0.5778, 0.9816], ["O", 0.1909, 0.7329, 0.9425], ["O", 0.7622, 0.2478, 0.7701], ["O", 0.0933, 0.3659, 0.7427], ["Al", 0.305, 0.6093, 0.6717], ["Al", 0.1766, 0.7022, 0.1039], ["O", 0.8799, 0.4508, 0.1153], ["O", 0.1128, 0.6844, 0.3677], ["O", 0.5529, 0.9108, 0.6987], ["O", 0.2032, 0.1709, 0.9061], ["Ti", 0.221, 0.362, 0.8569], ["Ti", 0.2239, 0.9211, 0.6183], ["O", 0.7284, 0.039, 0.9244], ["O", 0.9816, 0.1462, 0.8607], ["N", 0.5396, 0.1717, 0.6371], ["Ti", 0.2591, 0.3993, 0.1169], ["Ti", 0.8556, 0.6471, 0.7228], ["O", 0.3934, 0.7689, 0.0419], ["Al", 0.4748, 0.0096, 0.4356], ["O", 0.0152, 0.7017, 0.0839], ["O", 0.7727, 0.023, 0.6486], ["Al", 0.1408, 0.5251, 0.401], ["Ti", 0.2394, 0.788, 0.3925], ["O", 0.9975, 0.906, 0.2215], ["Ti", 0.8912, 0.7874, 0.1666], ["O", 0.0204, 0.6629, 0.7541], ["O", 0.524, 0.3834, 0.7956], ["O", 0.2659, 0.5685, 0.0949], ["O", 0.766, 0.4888, 0.3694], ["O", 0.7658, 0.8069, 0.7108], ["Ti", 0.9802, 0.8615, 0.3995], ["Ti", 0.7792, 0.1078, 0.3684], ["O", 0.3201, 0.0224, 0.1073], ["N", 0.6039, 0.7413, 0.5222], ["N", 0.2214, 0.4972, 0.5465], ["Al", 0.3821, 0.5069, 0.4595], ["Al", 0.4612, 0.0439, 0.7061], ["O", 0.6467, 0.3965, 0.606], ["Ti", 0.1387, 0.9995, 0.1552], ["O", 0.7142, 0.6214, 0.1067], ["N", 0.9145, 0.0179, 0.432], ["N", 0.1527, 0.9345, 0.4339], ["Ti", 0.4802, 0.3265, 0.6407], ["Al", 0.3359, 0.6456, 0.9293], ["O", 0.2542, 0.7565, 0.5842], ["O", 0.6559, 0.5982, 0.734], ["Al", 0.8004, 0.314, 0.1551], ["Ti", 0.6287, 0.5713, 0.554], ["Ti", 0.3745, 0.1555, 0.9865], ["Ti", 0.5619, 0.7472, 0.761], ["O", 0.9572, 0.8068, 0.5631], ["Al", 0.8743, 0.6035, 0.4126], ["N", 0.8627, 0.7435, 0.3265], ["N", 0.1168, 0.1622, 0.1765], ["Ti", 0.0573, 0.2103, 0.0228], ["Ti", 0.8803, 0.3394, 0.4281], ["Al", 0.705, 0.1727, 0.6372], ["O", 0.2721, 0.5299, 0.8198], ["Ti", 0.028, 0.753, 0.8915], ["O", 0.4008, 0.7098, 0.7834], ["O", 0.5584, 0.9001, 0.1272], ["O", 0.6353, 0.9922, 0.4556], ["O", 0.2158, 0.1966, 0.4647], ["O", 0.4554, 0.1368, 0.34], ["N", 0.6239, 0.7907, 0.912], ["N", 0.87, 0.2454, 0.2969], ["O", 0.9866, 0.4873, 0.4054], ["O", 0.416, 0.3458, 0.4645], ["N", 0.3672, 0.3406, 0.9783], ["O", 0.0932, 0.9912, 0.0022], ["N", 0.9597, 0.9003, 0.8276], ["O", 0.3757, 0.2776, 0.193], ["O", 0.7608, 0.2233, 0.4946], ["O", 0.4216, 0.8738, 0.3503], ["Ti", 0.9232, 0.9391, 0.6612], ["N", 0.1279, 0.3695, 0.0113], ["Ti", 0.3229, 0.2626, 0.3563], ["Ti", 0.5673, 0.7139, 0.06], ["Ti", 0.7794, 0.8689, 0.8965], ["O", 0.8655, 0.2207, 0.0403], ["O", 0.4238, 0.0817, 0.8552], ["O", 0.8193, 0.5948, 0.5668], ["Ti", 0.397, 0.8864, 0.1606], ["O", 0.2301, 0.819, 0.2069], ["O", 0.3095, 0.3016, 0.6948], ["O", 0.4472, 0.5444, 0.6067], ["O", 0.0105, 0.2711, 0.5196], ["O", 0.535, 0.1398, 0.0614], ["O", 0.5462, 0.6835, 0.2318], ["O", 0.8538, 0.4964, 0.8102], ["Al", 0.5033, 0.7214, 0.3826], ["Ti", 0.6449, 0.5155, 0.254], ["O", 0.6844, 0.1013, 0.2231], ["N", 0.071, 0.0408, 0.643], ["Ti", 0.8104, 0.5278, 0.9916], ["N", 0.6317, 0.3579, 0.1995], ["Al", 0.6595, 0.0205, 0.0794], ["O", 0.3529, 0.6531, 0.3907], ["Al", 0.6707, 0.8929, 0.5841], ["Al", 0.8283, 0.1654, 0.8938], ["Ti", 0.0661, 0.0998, 0.4848], ["Al", 0.5145, 0.4208, 0.9518], ["N", 0.6848, 0.4211, 0.9535], ["O", 0.2346, 0.4235, 0.3074], ["O", 0.7867, 0.8884, 0.0774], ["O", 0.2253, 0.9396, 0.7786], ["Al", 0.1033, 0.0384, 0.8371], ["O", 0.3729, 0.9999, 0.5704], ["O", 0.5415, 0.5338, 0.3985], ["Ti", 0.7023, 0.4154, 0.7795], ["Ti", 0.168, 0.3392, 0.6019], ["O", 0.8555, 0.7026, 0.9156]]}, "structure_after_r2scan": {"lattice_angstrom": [[11.038, 0.054, -0.084], [0.054, 10.752, 0.131], [-0.084, 0.131, 10.998]], "sites_fractional": [["Al", 0.5345, 0.2143, 0.2089], ["O", 0.4796, 0.5742, 0.9776], ["O", 0.1904, 0.7338, 0.9378], ["O", 0.763, 0.245, 0.7697], ["O", 0.0956, 0.3638, 0.7331], ["Al", 0.3051, 0.6095, 0.6695], ["Al", 0.1866, 0.7092, 0.1002], ["O", 0.8774, 0.4466, 0.1129], ["O", 0.1146, 0.6929, 0.372], ["O", 0.5561, 0.9082, 0.699], ["O", 0.2018, 0.1703, 0.9006], ["Ti", 0.2171, 0.3607, 0.8528], ["Ti", 0.2258, 0.9242, 0.6208], ["O", 0.7265, 0.0385, 0.9253], ["O", 0.9809, 0.1479, 0.8617], ["N", 0.5421, 0.1697, 0.6345], ["Ti", 0.2491, 0.393, 0.1154], ["Ti", 0.8538, 0.6412, 0.7241], ["O", 0.3869, 0.7659, 0.0444], ["Al", 0.4762, 0.0112, 0.4375], ["O", 0.025, 0.7132, 0.0876], ["O", 0.7732, 0.0235, 0.6497], ["Al", 0.1385, 0.528, 0.3993], ["Ti", 0.2423, 0.7937, 0.3946], ["O", 0.0035, 0.9235, 0.2295], ["Ti", 0.9077, 0.8037, 0.1687], ["O", 0.015, 0.6544, 0.758], ["O", 0.5206, 0.3761, 0.797], ["O", 0.2611, 0.5637, 0.0931], ["O", 0.7697, 0.4891, 0.3624], ["O", 0.7703, 0.8038, 0.712], ["Ti", 0.9861, 0.8574, 0.4059], ["Ti", 0.7792, 0.1048, 0.3699], ["O", 0.3243, 0.0236, 0.107], ["N", 0.6062, 0.743, 0.5194], ["N", 0.2235, 0.4995, 0.5439], ["Al", 0.3833, 0.5093, 0.4624], ["Al", 0.4633, 0.0423, 0.7051], ["O", 0.6445, 0.3926, 0.61], ["Ti", 0.148, 0.0092, 0.1596], ["O", 0.6984, 0.6078, 0.1055], ["N", 0.9142, 0.0149, 0.4422], ["N", 0.1562, 0.9416, 0.4345], ["Ti", 0.4773, 0.3244, 0.6411], ["Al", 0.3326, 0.6437, 0.9247], ["O", 0.2567, 0.7587, 0.5836], ["O", 0.6523, 0.596, 0.7338], ["Al", 0.7999, 0.307, 0.1555], ["Ti", 0.6278, 0.5728, 0.5572], ["Ti", 0.3721, 0.1516, 0.9794], ["Ti", 0.5588, 0.7438, 0.7649], ["O", 0.9619, 0.8039, 0.5665], ["Al", 0.8706, 0.6048, 0.4145], ["N", 0.8705, 0.7483, 0.3247], ["N", 0.1398, 0.1795, 0.1699], ["Ti", 0.0584, 0.2129, 0.0178], ["Ti", 0.8824, 0.3393, 0.4244], ["Al", 0.706, 0.178, 0.6342], ["O", 0.2708, 0.5305, 0.8154], ["Ti", 0.0259, 0.747, 0.8928], ["O", 0.3988, 0.7124, 0.7827], ["O", 0.558, 0.8979, 0.1178], ["O", 0.6362, 0.9955, 0.4576], ["O", 0.2141, 0.1987, 0.4639], ["O", 0.4523, 0.1379, 0.3373], ["N", 0.6267, 0.7843, 0.9128], ["N", 0.8747, 0.2404, 0.2976], ["O", 0.9862, 0.492, 0.4084], ["O", 0.4119, 0.3458, 0.4649], ["N", 0.3601, 0.3354, 0.9766], ["O", 0.0936, 0.9993, 0.0109], ["N", 0.9631, 0.8994, 0.83], ["O", 0.3847, 0.2994, 0.1991], ["O", 0.7627, 0.2258, 0.4911], ["O", 0.4253, 0.8775, 0.3501], ["Ti", 0.9249, 0.9398, 0.6583], ["N", 0.1217, 0.3743, 0.9979], ["Ti", 0.3199, 0.2666, 0.3539], ["Ti", 0.561, 0.7096, 0.0589], ["Ti", 0.7786, 0.8657, 0.898], ["O", 0.8677, 0.2156, 0.0421], ["O", 0.4257, 0.0779, 0.852], ["O", 0.8154, 0.5914, 0.5669], ["Ti", 0.4009, 0.8839, 0.1621], ["O", 0.2328, 0.824, 0.208], ["O", 0.3115, 0.2963, 0.6923], ["O", 0.4465, 0.5443, 0.6087], ["O", 0.011, 0.2725, 0.5188], ["O", 0.532, 0.1432, 0.0626], ["O", 0.5406, 0.6851, 0.2306], ["O", 0.8453, 0.4906, 0.816], ["Al", 0.5047, 0.7217, 0.3813], ["Ti", 0.6409, 0.5122, 0.2553], ["O", 0.6872, 0.0975, 0.2222], ["N", 0.0699, 0.0411, 0.645], ["Ti", 0.8012, 0.524, 0.9927], ["N", 0.6357, 0.3537, 0.2042], ["Al", 0.6579, 0.0221, 0.0784], ["O", 0.3548, 0.656, 0.3899], ["Al", 0.6727, 0.8928, 0.5868], ["Al", 0.8292, 0.1634, 0.8961], ["Ti", 0.0628, 0.102, 0.4867], ["Al", 0.5082, 0.4142, 0.9507], ["N", 0.6779, 0.4117, 0.9556], ["O", 0.2229, 0.4224, 0.3047], ["O", 0.7895, 0.8863, 0.0763], ["O", 0.2245, 0.9407, 0.7799], ["Al", 0.1005, 0.0366, 0.8391], ["O", 0.3746, 0.9997, 0.5711], ["O", 0.5433, 0.5349, 0.4028], ["Ti", 0.6958, 0.4097, 0.783], ["Ti", 0.1731, 0.3375, 0.597], ["O", 0.8564, 0.6988, 0.9207]]}, "run_times": ["r²SCAN and HSE06 on the channel in our DFT code, 2 runs (3 to 12 atoms): 8 to 30 s each on 16 vCPUs (AMD EPYC, Intel Xeon).", "melt, quench and vibrations of the glass with PET-MAD, 6 runs (113 atoms): 2,168 to 2,522 s each on 4 vCPUs (AMD EPYC).", "r²SCAN relaxation of the glass in our DFT code, 6 runs (113 atoms): 167 to 405 s each on 16 vCPUs (AMD EPYC).", "levels of the glass in our DFT code, once with HSE06 and twice with dielectric-dependent PBE0, 6 runs (113 atoms): 257 to 514 s each on 16 vCPUs (AMD EPYC).", "melt and quench of the film with PET-MAD, 16 runs (138 atoms): 1,453 to 4,272 s each on 4 vCPUs (AMD EPYC, Intel Xeon).", "relaxation of the sheet on the film with PET-MAD and D3, 16 runs (174 atoms): 277 to 660 s each on 4 vCPUs (AMD EPYC, Intel Xeon).", "r²SCAN+rVV10 relaxation of the stack in our DFT code, 16 runs (174 atoms): 69 to 223 s each on 16 vCPUs (AMD EPYC, Intel Xeon)."]}